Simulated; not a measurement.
{"formula": "Ru2TiGe", "space_group": "Fm-3m", "property": "relaxed structure and ground state", "method": {"name": "r²SCAN", "program": "dft", "in_general": "The crystal is relaxed with density functional theory in a plane-wave PAW code, using r²SCAN, a meta-GGA functional, with spin. DFT starts from a learned potential's guess (PET-MAD or PET-OMat) where that lies near the starting structure, and from the starting structure too where the guess goes far. A few collinear magnetic orders are tried wherever a moment survives, and the relaxation keeps the starting symmetry unless such an order lowers it. All this is at 0 K, for perfectly ordered crystals, without zero-point energy, spin–orbit coupling, a Hubbard U or long-range dispersion forces."}, "structure": {"cell": {"a": 6.039}, "sites": [["Ru", "8c", 0.25, 0.25, 0.25], ["Ti", "4a", 0, 0, 0], ["Ge", "4b", 0.5, 0.5, 0.5]], "relaxed_in": "r²SCAN", "starting_structure": "a calculated one from the Materials Cloud three-dimensional crystals database, as copied in the data set Massive Atomic Diversity", "before_relaxation": {"space_group": "Fm-3m", "cell": {"a": 6.007}, "sites": [["Ru", "8c", 0.25, 0.25, 0.25], ["Ti", "4a", 0, 0, 0], ["Ge", "4b", 0.5, 0.5, 0.5]]}}, "values": {"volume_Å3_per_atom": 13.77, "density_g_per_cm3": 9.73, "formation_energy_eV_per_atom": -0.764, "cohesive_energy_eV_per_atom": 6.05, "band_gap_eV": 0.07, "least_direct_gap_eV": 0.4, "magnetic_order": "none"}, "notes_on_the_results": {"notes": ["Relaxed Ru₂TiGe: space group Fm-3m, 4 atoms in the primitive cell, 13.77 Å³ per atom, 9.73 g/cm³", "Neighbours: Ru has 4 Ge at 2.62 Å, 4 Ti at 2.62 Å and 6 Ru at 3.02 Å. Ti has 8 Ru at 2.62 Å and 6 Ge at 3.02 Å. Ge has 8 Ru at 2.62 Å and 6 Ti at 3.02 Å.", "Formation energy: −0.764 eV per atom, from hcp Ru (space group P6_3/mmc), ω-Ti (space group P6/mmm, lower in r²SCAN than its usual form) and Ge (space group Fd-3m).", "Magnetism: no moments. No lower state came from starting with parallel spins.", "Band gap (r²SCAN): 0.07 eV, indirect, from Γ to X. The least direct gap is 0.40 eV, at Γ."]}, "run_times": {"this_calculation": ["r²SCAN single point, 5 runs (4 atoms): from 2 s (8×8×8 k-mesh, light settings) to 7 s (6×6×6 k-mesh, spin-polarised) on 4 vCPUs (Intel Xeon), summing to 24 s.", "r²SCAN relaxation, 2 runs (4 atoms, 4 steps): 7 s (9×9×9 k-mesh) and 14 s (16×16×16 k-mesh) on 4 vCPUs (Intel Xeon).", "r²SCAN single point with band energies, 3 runs (4 atoms, 9×9×9 k-mesh): from 3 s (bands at 8 k-points) to 10 s (bands at 132 k-points) on 4 vCPUs (Intel Xeon), summing to 17 s.", "Together these used 4.1 vCPU-minutes."]}}